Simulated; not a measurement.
{"formula": "HfZr2Au4Sn4", "space_group": "I-42m", "property": "band gap", "method": {"name": "HSE06, without phonons or spin–orbit coupling, but for the values that name the coupling", "program": "dft", "known_error": "In our tests on 27 semiconductors to which it gave under 1 eV, HSE06 missed the measured gap by 0.2 eV on average."}, "notes": ["The change that spin–orbit coupling makes to the gap is from HSE06 made self-consistent with it.", "Coordinates of k are in the reciprocal axes of the conventional cell."], "structure": {"cell": {"a": 6.431, "c": 12.877}, "sites": [["Hf", "2a", 0, 0, 0], ["Zr", "4d", 0, 0.5, 0.25], ["Au", "8i", 0.2375, 0.2375, 0.1267], ["Sn", "4c", 0, 0.5, 0], ["Sn", "4e", 0, 0, 0.2661]], "relaxed_in": "r²SCAN", "starting_structure": "a calculated one from the Open Quantum Materials Database"}, "values": {"band_gap_eV": 0.54, "gap_type": "indirect", "valence_top_at": "zone-boundary point k = (0.5, 0.5, 0)", "conduction_bottom_at": "zone-boundary point k = (0, 0, 1)", "least_direct_gap_eV": 1.12, "least_direct_gap_at": "zone-boundary point k = (0, 0, 1)", "band_gap_with_spin_orbit_eV": 0.53, "least_direct_gap_with_spin_orbit_eV": 1.04}, "ground_state": {"method": "r²SCAN", "program": "dft", "energy_above_hull_meV_per_atom": 0, "band_gap_eV": 0.45, "band_gap_with_spin_orbit_eV": 0.43, "magnetic_order": "none"}, "run_times": {"this_property": ["HSE06 single point with band energies (11 atoms, 75 k-points, bands at 5 k-points): 53 s on 16 vCPUs (AMD EPYC).", "HSE06 single point (11 atoms, 16 k-points): 13 s on 16 vCPUs (AMD EPYC).", "HSE06+SOC single point (11 atoms, 16 k-points): 81 s on 16 vCPUs (AMD EPYC).", "Together these used 39 vCPU-minutes."]}}